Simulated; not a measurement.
{"formula": "La3Y", "space_group": "I4/mmm", "property": "plasma frequency and Fermi velocity", "method": {"name": "r²SCAN", "program": "The DFT code and BoltzTraP2 26.3.1", "known_error": "In our tests on 28 metals, its plasma frequencies missed the measured ones by 13% in the median and were mostly too high, most of all in the magnets Fe and FeSn, at 1.7 and 2.6 times the measured."}, "notes": ["BoltzTraP2 interpolated the bands from 905 irreducible k-points. The sums over the Fermi surface are at 300 K, without spin–orbit coupling. The plasma frequency is Drude's, unscreened. All electrons are taken to have one mean free path λ, which isn't calculated. Correlations that make electrons heavier are left out."], "caution": "The crystal's structure or ground state is in some doubt; see the notes after the results.", "structure": {"cell": {"a": 5.25, "c": 10.529}, "sites": [["La", "2a", 0, 0, 0], ["La", "4d", 0, 0.5, 0.25], ["Y", "2b", 0, 0, 0.5]], "relaxed_in": "r²SCAN", "starting_structure": "a calculated one from the Alexandria database"}, "values": {"plasma_frequency_eV": 3.75, "rms_fermi_velocity_1e5_m_per_s": 3.47, "resistivity_times_mean_free_path_1e-16_ohm_m2": 12.9, "lowest_plasma_frequency_eV": 3.73, "highest_plasma_frequency_eV": 3.76, "resistivity_times_mean_free_path_along_best_axis_1e-16_ohm_m2": 12.5, "resistivity_times_mean_free_path_along_worst_axis_1e-16_ohm_m2": 13.5}, "ground_state": {"method": "r²SCAN", "program": "dft", "energy_above_hull_meV_per_atom": 34, "magnetic_order": "none"}, "notes_on_the_results": {"notes": ["The plasma frequency is 3.76 eV in the ab plane and 3.73 along c, with a root mean square of 3.75. On their own k-mesh, these sums have 1.62 states per eV and atom at the Fermi level.", "The resistivity times λ is 12.5 × 10⁻¹⁶ Ω m² in the ab plane and 13.5 along c, with a harmonic mean of 12.9.", "The remaining notes are on the crystal's structure and ground state.", "Another structure of this formula, one built by analogy with a form of Nd₃Y, in space group P-6m2, lies 29 meV per atom below the crystal."]}, "run_times": {"this_property": ["r²SCAN single point with band energies, 6 runs (4 atoms, 400 k-points): from 16 s (bands at 66 k-points) to 50 s (bands at 320 k-points) on 4 vCPUs (Intel Xeon), summing to 3.4 min.", "r²SCAN single point with band energies (4 atoms, 400 k-points, bands at 905 k-points): 16 s on 16 vCPUs (Intel Xeon).", "BoltzTraP2, band interpolation and Boltzmann transport, 4 runs (4 atoms, 6 bands): from 3 s (66 irreducible k-points) to 7 s (905 irreducible k-points) on 4 vCPUs, summing to 19 s.", "Together these used 19 vCPU-minutes."]}}